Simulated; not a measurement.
{"formula": "ZnAl4S7", "space_group": "Pmn2_1", "property": "relaxed structure and formation energy", "method": {"name": "r²SCAN+rVV10", "program": "dft", "known_error": "On compounds with a large volume per atom in our tests, it missed measured formation enthalpies by 0.06 eV per atom and volumes by 1.7% on average. Its competing phases and elements may have used any of our builds. Put on one zero, their energies agreed within 0.13 meV per atom in nine of ten, but about one magnetic run in fifty ended in another state."}, "notes": ["A learned potential took the relaxation's first steps, and DFT finished it. No distortion of lower symmetry was looked for, except any that an order of spins or orbitals brings, so the crystal may be unstable against one.", "The hull is built from a list of measured and predicted phases of these elements, in the same method. Most of those were relaxed by a learned potential and then loosely by DFT, which in a few left the potential's cell as it was.", "A label such as Al1 counts that element's sites, in the structure's order.", "The formation energy is relative to hcp Zn, fcc Al and orthorhombic S₈.", "Our list of phases has no other structure of this formula, so none was compared.", "The relaxed crystal is itself among the listed phases, one from the Materials Project.", "The gap in r²SCAN+rVV10 is typically 20 to 30% too narrow, by our tests."], "structure": {"cell": {"a": 14.886, "b": 6.386, "c": 6.079}, "sites": [["Zn", "2a", 0, 0.2528, 0], ["Al", "4b", 0.1247, 0.3486, 0.4617], ["Al", "4b", 0.2431, 0.8255, 0.4611], ["S", "2a", 0, 0.166, 0.3577], ["S", "4b", 0.1219, 0.6708, 0.3404], ["S", "4b", 0.1299, 0.3292, 0.8344], ["S", "4b", 0.2473, 0.1646, 0.3388]], "relaxed_in": "r²SCAN+rVV10", "before_relaxation": {"source": "a calculated one from the Materials Project", "space_group": "Pmn2_1", "cell": {"a": 15.237, "b": 6.543, "c": 6.17}, "sites": [["Zn", "2a", 0, 0.2463, 0], ["Al", "4b", 0.1254, 0.3473, 0.4661], ["Al", "4b", 0.2446, 0.8261, 0.4652], ["S", "2a", 0, 0.1786, 0.36], ["S", "4b", 0.1268, 0.6655, 0.3514], ["S", "4b", 0.129, 0.3161, 0.835], ["S", "4b", 0.2428, 0.1586, 0.3393]]}}, "values": {"formation_energy_eV_per_atom": -1.134, "energy_above_hull_meV_per_atom": 102, "cohesive_energy_eV_per_atom": 4.32, "band_gap_eV": 3.5, "gap_is_direct": false, "least_direct_gap_eV": 3.6, "density_g_per_cm3": 2.29, "volume_Å3_per_atom": 24.08, "magnetic_order": "none", "dimensions_of_bonding": 3, "is_polar": true, "nearest_neighbours_Å": {"Al–S": 2.18, "Zn–S": 2.23}, "neighbours": {"Zn": "3 S (2 at 2.23 and 1 at 2.24 Å) [ZnS₃ trigonal plane]", "Al1 and Al2": "4 S at 2.18 to 2.30 Å [AlS₄ tetrahedron, angles 106 to 114°]", "S1 and S3": "1 Zn at 2.23 to 2.24 Å and 2 Al at 2.27 to 2.28 Å", "S2": "2 Al at 2.18 and 2.19 Å (107° apart)", "S4": "3 Al (1 at 2.29 and 2 at 2.30 Å)"}, "shortest_distances_of_other_pairs_Å": {"Zn–Al": 3.42, "Al–Al": 3.52}, "lowest_mixture_of_other_formulas": [{"formula": "ZnAl2S4", "space_group": "Fd-3m", "share_of_atoms": 0.583, "formation_energy_eV_per_atom": -1.219, "structure_is_from": "the Materials Project"}, {"formula": "Al2S3", "space_group": "I4_1/amd", "share_of_atoms": 0.417, "formation_energy_eV_per_atom": -1.26, "structure_is_from": "the Materials Project"}], "energy_above_that_mixture_meV_per_atom": 102}, "notes_on_the_results": {"notes": ["Through its 3 S, Zn shares corners with 6 Al. Through its 4 S, Al1 shares corners with 2 Zn and 5 Al (Al–S–Al 107 to 113°). Through its 4 S, Al2 shares corners with 1 Zn and 6 Al (Al–S–Al 107 to 113°).", "No moments survive from a start with parallel spins.", "The band gap is indirect, from the zone-boundary point k = (0, 0.5, 0) to a point near k = (0, 0.5, 0.37). The least direct gap lies at a point near k = (0, 0.48, 0.36). Here k is in the reciprocal axes of the conventional cell."]}, "run_times": {"relaxation_and_ground_state": ["The learned potential PET-MAD, first guess at the structure, which DFT may not use (24 atoms): 13 s on 4 vCPUs (AMD EPYC).", "r²SCAN+rVV10 single point, 2 runs (24 atoms): 32 s (18 k-points, spin-polarised) and 37 s (72 k-points) on 4 vCPUs (Intel Xeon 6975P-C).", "r²SCAN+rVV10 relaxation (24 atoms, 18 k-points, 7 steps): 29 s on 4 vCPUs (Intel Xeon 6975P-C).", "r²SCAN+rVV10 single point with band energies (24 atoms, 18 k-points, bands at 49 k-points): 3 s on one H100 GPU.", "r²SCAN+rVV10 single point with band energies, 2 runs (24 atoms, 18 k-points): 27 s (bands at 39 k-points) and 27 s (bands at 20 k-points) on 4 vCPUs (AMD EPYC).", "Together these used 11 vCPU-minutes and 3 s of an H100."]}}